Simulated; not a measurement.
{"formula": "Sc3Cu2Au", "space_group": "P-3m1", "property": "relaxed structure and formation energy", "method": {"name": "r²SCAN", "program": "our DFT code", "known_error": "On alloys and other crystals with few anions or none in our tests, it missed measured formation enthalpies by 0.05 eV per atom and volumes by 1.5% on average. Its competing phases and elements may have used any of our builds. Put on one zero, their energies agreed within 0.13 meV per atom in nine of ten, but about one magnetic run in fifty ended in another state."}, "notes": ["A learned potential took the relaxation's first steps, and DFT finished it. No distortion of lower symmetry was looked for, except any that an order of spins or orbitals brings, so the crystal may be unstable against one.", "The values with spin–orbit coupling rest on a further run, with no atom moved. All the others leave it out. In our tests on six compounds, our DFT code and VASP differed by 0.01 eV per atom on average in the coupling's effect on the formation energy.", "The hull is built from a list of measured and predicted phases of these elements, in the same method. Most of those were relaxed by a learned potential and then loosely by DFT, which in a few left the potential's cell as it was.", "In our tests the cohesive energies of 22 transition metals missed by 0.4 eV per atom on average, and a compound carries its elements' errors in proportion.", "The states at the Fermi level are averaged over about 0.1 eV.", "A label such as Sc1 counts that element's sites, in the structure's order.", "The formation energy is relative to hcp Sc (ferromagnetic in r²SCAN, unlike the real metal; the moments lower that metal by about 40 meV per Sc atom), fcc Cu and fcc Au."], "values": {"formation_energy_eV_per_atom": -0.468, "energy_above_hull_meV_per_atom": 12, "cohesive_energy_eV_per_atom": 4.35, "band_gap_eV": 0.0, "states_at_fermi_level_per_eV_per_atom": 0.61, "unenhanced_sommerfeld_coefficient_mJ_per_K2_per_mol_of_atoms": 1.45, "density_g_per_cm3": 7.12, "volume_Å3_per_atom": 17.83, "magnetic_order": "none", "formation_energy_with_spin_orbit_eV_per_atom": -0.486, "band_gap_with_spin_orbit_eV": 0.0, "states_at_fermi_level_with_spin_orbit_per_eV_per_atom": 0.61, "dimensions_of_bonding": 3, "is_polar": false, "nearest_neighbours_Å": {"Sc–Cu": 2.75, "Sc–Au": 2.85}, "neighbours": {"Sc1": "5 Cu (1 at 2.78, 3 at 2.84 and 1 at 2.93 Å), 3 Au at 2.87 Å and 6 Sc (3 at 3.28 and 3 at 3.33 Å)", "Sc2": "7 Cu (1 at 2.75, 3 at 2.83 and 3 at 2.85 Å), 1 Au at 2.89 Å and 6 Sc (3 at 3.23 and 3 at 3.28 Å)", "Sc3": "4 Au (3 at 2.85 and 1 at 2.88 Å), 4 Cu (3 at 2.85 and 1 at 2.90 Å) and 6 Sc (3 at 3.30 and 3 at 3.33 Å)", "Cu1": "8 Sc (2 at 2.78 and 6 at 2.83 Å) and 6 Cu at 3.26 Å", "Cu2": "8 Sc (6 at 2.85 and 2 at 2.93 Å) and 6 Au at 3.30 Å", "Cu3": "8 Sc at 2.75 to 2.90 Å, 3 Cu at 3.26 Å and 3 Au at 3.31 Å", "Au": "8 Sc at 2.85 to 2.89 Å and 6 Cu (3 at 3.30 and 3 at 3.31 Å)"}, "lowest_mixture_of_other_formulas": [{"formula": "Sc2Au", "space_group": "Pnma", "share_of_atoms": 0.5, "formation_energy_eV_per_atom": -0.715, "structure_is_from": "the Materials Project"}, {"formula": "ScCu2", "space_group": "I4/mmm", "share_of_atoms": 0.5, "formation_energy_eV_per_atom": -0.245, "structure_is_from": "the Materials Project"}], "energy_above_that_mixture_meV_per_atom": 12}, "structure": {"cell": {"a": 4.652, "c": 11.415}, "sites": [["Sc", "2c", 0, 0, 0.2436], ["Sc", "2d", "1/3", "2/3", 0.0786], ["Sc", "2d", "1/3", "2/3", 0.5841], ["Cu", "1a", 0, 0, 0], ["Cu", "1b", 0, 0, 0.5], ["Cu", "2d", "1/3", "2/3", 0.8379], ["Au", "2d", "1/3", "2/3", 0.3321]], "relaxed_in": "r²SCAN", "before_relaxation": {"source": "a calculated one from the Alexandria database", "space_group": "P-3m1", "cell": {"a": 4.69, "c": 11.49}, "sites": [["Sc", "2c", 0, 0, 0.2437], ["Sc", "2d", "1/3", "2/3", 0.0782], ["Sc", "2d", "1/3", "2/3", 0.5836], ["Cu", "1a", 0, 0, 0], ["Cu", "1b", 0, 0, 0.5], ["Cu", "2d", "1/3", "2/3", 0.837], ["Au", "2d", "1/3", "2/3", 0.3313]]}}, "notes_on_the_results": {"notes": ["Another structure of this formula, one from Alexandria in space group P4/mmm, lies 4 meV per atom above the crystal, which counts as a tie, and has nearly the same volume.", "No lower state came from starting with parallel or opposed spins."]}, "run_times": {"relaxation_and_ground_state": ["The learned potential PET-MAD, first guess at the structure, which DFT may not use (12 atoms): 10 s on 4 vCPUs (AMD EPYC).", "Our DFT code, r²SCAN single point, 11 runs (12 atoms): from 6 s (144 k-points, light settings) to 20 s (144 k-points, spin-polarised, light settings) on 4 vCPUs, summing to 2.4 min.", "Our DFT code, r²SCAN relaxation (12 atoms, 243 k-points, 5 steps): 12 s on 16 vCPUs (Intel Xeon).", "Our DFT code, r²SCAN single point with band energies (12 atoms, 243 k-points, bands at 139 k-points): 8 s on 16 vCPUs (AMD EPYC).", "Our DFT code, r²SCAN single point with density of states (12 atoms, 144 k-points, 1,152-point k-mesh for the density of states): 13 s on 16 vCPUs (Intel Xeon).", "Our DFT code, r²SCAN+SOC single point with density of states (12 atoms, 144 k-points, 1,152-point k-mesh for the density of states): 52 s on 16 vCPUs (Intel Xeon).", "Together these used 33 vCPU-minutes."]}}